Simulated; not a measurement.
{"formula": "K2PdO2", "space_group": "Immm", "property": "Raman spectrum", "method": {"name": "harmonic modes at Γ, from force constants, Born charges and Raman tensors by perturbation theory in r²SCAN, with Placzek's formula for a powder's areas at 532 nm and 300 K, off resonance", "program": "The DFT code, with our own scripts for the modes, their symmetries and their areas", "known_error": "In our tests on 40 insulators, half of 110 measured Raman lines were met within 1.4%, and nine in ten within 7%; the line of largest area was the one that is measured strongest in 8 of 10 crystals (whose spectra we took from memory), and no efficiency was set against a measured one."}, "notes": ["Strongest means of largest area. Widths aren't calculated, and a narrow line may stand taller.", "Only a few kinds of bond are examined in naming a mode's motion, so it may also stretch others.", "The remaining notes are on the crystal's structure and ground state.", "In our tests on compounds of Rh, Ir, Pd, Pt or Au with oxygen or a halogen, the gap in r²SCAN was typically 30 to 50% narrower than HSE06's, which may itself be too wide."], "caution": "Some of these results are doubtful; see the notes after them.", "values": {"lines_allowed_by_symmetry": 6, "strongest_line_cm-1": 520, "strongest_line_percent_of_area": 35, "strongest_line_efficiency_1e-9_per_cm_per_sr": 150, "total_efficiency_1e-9_per_cm_per_sr": 430, "lines": [{"frequency_cm-1": 101, "symmetry": "B2g", "area_percent_of_strongest": "<1", "kinetic_energy_and_motion": "K 100%"}, {"frequency_cm-1": 113, "symmetry": "B3g", "area_percent_of_strongest": 93, "kinetic_energy_and_motion": "O 100%"}, {"frequency_cm-1": 155, "symmetry": "B3g", "area_percent_of_strongest": 22, "kinetic_energy_and_motion": "K 100%"}, {"frequency_cm-1": 198, "symmetry": "Ag", "area_percent_of_strongest": 16, "kinetic_energy_and_motion": "K 100%"}, {"frequency_cm-1": 461, "symmetry": "B1g", "area_percent_of_strongest": 54, "kinetic_energy_and_motion": "O 100%; stretches Pd–O"}, {"frequency_cm-1": 520, "symmetry": "Ag", "area_percent_of_strongest": 100, "kinetic_energy_and_motion": "O 100%; stretches Pd–O"}], "optical_modes_by_where_symmetry_allows_them": {"Raman": "2Ag + B1g + B2g + 2B3g", "infrared": "2B1u + 2B2u + 2B3u"}, "mean_electronic_permittivity": 4.03}, "structure": {"cell": {"a": 3.133, "b": 6.045, "c": 8.5}, "sites": [["K", "4i", 0, 0, 0.3245], ["Pd", "2b", 0, 0.5, 0.5], ["O", "4g", 0, 0.2208, 0]], "relaxed_in": "r²SCAN", "starting_structure": "a calculated one from the Materials Project"}, "ground_state": {"method": "r²SCAN", "program": "dft", "energy_above_hull_meV_per_atom": 0, "magnetic_order": "none"}, "notes_on_the_results": {"notes": ["The line at 113 cm⁻¹ is 93% as strong as the strongest, so a small error could make them change places.", "In the vibration at 520 cm⁻¹, with the largest move of an atom taken as 0.1 Å, the first-order changes of length include +0.06 Å for Pd–O (2.06 Å long) and −0.06 to +0.05 Å for K–O (2.74 to 3.06 Å long, and changing most at 2.74).", "With a least direct gap of only 1.97 eV in r²SCAN, the Raman strengths are rough, and in our test a gap of 1.2 eV gave ZnO the wrong strongest line. They grow fast as a gap narrows, so any error in the gap shows in them, and a laser of 2.33 eV that is near the real gap, or above it, gives other strengths, by resonance.", "A separate calculation of its harmonic spectrum, by frozen waves, found no imaginary mode at its own wavevectors."]}, "run_times": {"this_property": ["r²SCAN DFPT Γ-point phonons, permittivity and Born charges with their ground state (5 atoms, 288 k-points, further k-points of its own for the field's response): 14 s on 16 vCPUs (AMD EPYC).", "r²SCAN DFPT Raman tensors and χ⁽²⁾ with their ground state (5 atoms, 135 k-points, further k-points of its own for the field's response): 10 s on 16 vCPUs (AMD EPYC).", "Together these used 6.4 vCPU-minutes."]}}